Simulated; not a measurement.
{"formula": "YNiO3", "space_group": "Pnma", "property": "barrier to an atom's migration", "of": {"atom": "O", "mechanism": "vacancy", "path": "the easiest"}, "method": {"name": "r²SCAN+U (U = 2.4 eV on Ni) in a supercell, on paths from nudged elastic bands in the learned potential PET-OMat", "program": "The DFT code, with UPET 0.3.1 and ASE 3.30 for the paths"}, "notes": ["The barrier is the least energy, above the lowest form of one isolated vacancy, at which the hops that were found join into an endless path. The energy to make the vacancy, its binding to other defects, and zero-point motion are left out.", "The supercell has 80 atoms and repeats every 10.4 Å, with the crystal's lattice held. The vacancy is neutral, since the crystal comes out as a metal. If the real one has a gap, its vacancy may be charged, and have another barrier.", "The potential's own figures and the size corrections come from structures that the learned potential PET-OMat relaxed and DFT didn't. The potential was trained on PBE.", "Each energy has its own size correction, for the strain between the defect and its periodic copies, which the potential finds in a cell of 320 atoms.", "An element's sites are numbered in the order in which the structure lists them.", "The search follows a limited number of forms and hops, and can miss a lower path.", "Fixed settings of the search for hops, unless a run says otherwise: BFGS relaxes the defect's forms to 0.015 eV/Å or for 150 steps, whichever comes first. Each hop is first relaxed halfway along, in up to 5 of the roomiest ways past the atoms in between. Only hops that may bear on a barrier, and a few more, get a band, by one of those ways. Another way gets one only if its middle lies below that band's top, so a lower way can be missed. A band starts with 5 to 9 images between its ends, and has springs of 1 eV/Å² and the improved tangent. FIRE moves it to 0.3 eV/Å or for 25 steps, and then, with its top image climbing and looser limits for the others, to 0.04 eV/Å or for 80 steps. A band that passes a resting place is split there. A top image that hasn't settled is then moved on its own, by BFGS. A hop is given up if its ends relax to other places, if over 0.12 eV/Å is left on its top image, or if an atom jumps over 2.2 Å between images. In a larger cell BFGS relaxes each form and saddle to 0.01 eV/Å or for 110 steps, with a saddle kept from moving along its band. Any band still running 120 minutes into the search is stopped, and so is any relaxation at 180 minutes.", "Fixed settings of DFT's correction of a hop: it takes up to 10 quasi-Newton steps, which start from the potential's force constants and move no atom over 0.2 Å. They end once the next is predicted to change the energy by under 0.02 eV, or 0.06 after the last that is allowed, and that change is added. A saddle whose first forces reach 0.15 eV/Å (rms) is also tested by a step off it, if any step is left.", "The remaining notes are on the crystal's structure and ground state.", "r²SCAN+U can choose the wrong magnetic order, or give one to a crystal that really has none."], "caution": "Some of these results are doubtful; see the notes after them.", "structure": {"cell": {"a": 5.532, "b": 7.405, "c": 5.182}, "sites": [["Y", "4c", 0.0742, 0.25, 0.4807], ["Ni", "4a", 0, 0, 0], ["O", "4c", 0.4717, 0.25, 0.5997], ["O", "8d", 0.1953, 0.5501, 0.6966]], "relaxed_in": "r²SCAN+U (U = 2.4 eV on Ni)", "starting_structure": "a calculated one from the Materials Project"}, "values": {"barrier_eV": 0.87, "path_crosses_the_crystal": "in the bc plane", "hops_calculated_in_DFT": [{"between": "O1 and O2", "length_Å": 2.72, "saddle_above_the_lowest_form_eV": 0.85}, {"between": "O2 and O2", "length_Å": 2.76, "saddle_above_the_lowest_form_eV": 0.87}, {"between": "O1 and O2", "length_Å": 2.74, "saddle_above_the_lowest_form_eV": 0.93}], "energy_above_the_lowest_form_eV": {"O1": 0.0, "O2": 0.01}, "neighbours_of_the_moving_atom": {"at_the_limiting_saddle": "1 Ni at 1.81 Å and 2 Y at 2.23 to 2.30 Å", "nearest_other_atom_there": "O at 2.48 Å", "nearest_Ni_there_had_they_not_moved": "1.76 Å", "nearest_Ni_when_it_is_on_its_lattice_site": "2 at 1.94 to 2.00 Å"}, "size_correction_in_the_barrier_eV": 0.02, "by_the_learned_potential_alone": {"barrier_eV": 0.88, "energies_along_the_limiting_hop_without_size_correction_eV": [0.0, 0.36, 0.69, 0.89, 0.68, 0.23, 0.01], "limiting_hop_bows_by_Å": 0.4}}, "ground_state": {"method": "r²SCAN+U", "program": "dft", "energy_above_hull_meV_per_atom": 0, "magnetic_order": "ferromagnetic"}, "notes_on_the_results": {"notes": ["As the potential relaxes it, without DFT, the vacancy is lowest at O2. It is 0.10 eV higher at O1.", "The potential's figures are counted from its own lowest form, which it puts 0.10 eV below the one that is lowest in r²SCAN+U.", "The supercell's net moment is 18.0 μB with the vacancy at rest, and 18.0 at the saddle. Each was started from one pattern of spins, and other states of the spins or orbitals, which weren't searched, could shift the barrier. With a U and so small a gap there are many such states, so the two cells may have ended in unlike ones.", "On the potential's vacancy and saddle, r²SCAN+U found forces of 0.08 eV/Å (rms). Relaxing them in r²SCAN+U moved atoms by up to 0.05 Å. That took 1 step for the vacancy and 1 step for the saddle.", "Of 12 candidate hops, the potential has a finished band for 9. With no correction for the cell's size, it has the limiting hop's top at 0.89 eV. The lowest hops that this calculation left to the potential are one from O2 to O2, of 2.96 Å along b, with its top at 1.06 eV; one from O1 to O2, of 2.82 Å, at 1.12 eV; one from O2 to O2, of 2.82 Å in the ac plane, at 1.14 eV. Those with no finished band include one from O1 to O2, of 3.55 Å, whose roughly relaxed middle lies at 3.15 eV.", "Joining hops into one network in all three directions takes 1.01 eV, by a calculation that rests partly on structures which only the potential relaxed.", "To the potential this lattice is squeezed, with a mean pressure of 4.8 GPa, which can shift its own values. PET-OMat learned the oxides and fluorides of Ni with a Hubbard U. PET-OMat takes no spins as input, and learned mostly from parallel ones.", "In the supercell the potential has 0.89 eV for the saddle that limits its own easiest path, and on the same structures, with no atom moved, a second potential, MACE-MPA-0, has 0.87 eV.", "The remaining notes are on the crystal's structure and ground state.", "The crystal comes out as a metal with its U, which suits insulators: a U favours moments, and an order of charges or orbitals that would open a gap can be missed."]}, "run_times": {"this_property": ["The learned potential PET-OMat, relaxations and nudged elastic bands for a vacancy's hops, then single points of the smaller cell in MACE-MPA-0 (79 atoms, at least 9 paths, minima and saddles relaxed again with 319 atoms): 3.3 min on 16 vCPUs (AMD EPYC).", "The learned potential PET-OMat, finite-difference Hessian to precondition DFT's steps, 5 runs (79 atoms): 45 to 69 s each on 4 vCPUs (AMD EPYC), summing to 5.0 min.", "r²SCAN+U single point, 10 runs (79 atoms, 72 k-points, spin-polarised): 4.7 to 8.8 min each on 16 vCPUs (AMD EPYC), summing to 76 min.", "Together these used 22 vCPU-hours."]}}